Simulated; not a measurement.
{"formula": "Ba4ONF2", "space_group": "P2/m", "property": "electric field gradients and quadrupole couplings", "method": {"name": "r²SCAN", "program": "dft", "known_error": "In our tests on 74 crystals, 83 quadrupole couplings of various elements lay typically 10% from the measured ones, and within 25% four times in five, though small ones can be far off."}, "notes": ["The gradients are for atoms at rest. Vzz is the tensor's principal value of largest size. A coupling is the size of eQVzz/h, for the isotope's tabulated quadrupole moment Q (Stone, IAEA, INDC(NDS)-0833, 2021). A site's number counts its element's sites in the structure's order."], "values": {"sites": {"Ba1": {"Vzz_1e21_V_per_m2": 4.96, "asymmetry": 0.72, "isotope": "137Ba", "quadrupole_coupling_size_MHz": 28.3, "highest_NQR_line_MHz": 15.3}, "Ba2": {"Vzz_1e21_V_per_m2": -5.41, "asymmetry": 0.23, "isotope": "137Ba", "quadrupole_coupling_size_MHz": 30.9, "highest_NQR_line_MHz": 15.6}, "O": {"Vzz_1e21_V_per_m2": -0.56, "asymmetry": 0.77, "isotope": "17O", "quadrupole_coupling_size_MHz": 0.346, "highest_NQR_line_MHz": 0.095}, "N": {"Vzz_1e21_V_per_m2": 0.45, "asymmetry": 0.12, "Vzz_axis": "at 59° to its shortest bond (to Ba)", "isotope": "14N", "quadrupole_coupling_size_MHz": 0.223, "highest_NQR_line_MHz": 0.174}, "F1": {"Vzz_1e21_V_per_m2": -0.41, "asymmetry": 0.76}, "F2": {"Vzz_1e21_V_per_m2": -0.48, "asymmetry": 0.13}}}, "structure": {"cell": {"a": 6.81, "b": 3.952, "c": 6.898, "beta": 109.14}, "sites": [["Ba", "2m", 0.2566, 0, 0.7667], ["Ba", "2n", 0.2462, 0.5, 0.2294], ["O", "1a", 0, 0, 0], ["N", "1e", 0.5, 0.5, 0], ["F", "1f", 0, 0.5, 0.5], ["F", "1g", 0.5, 0, 0.5]], "relaxed_in": "r²SCAN", "starting_structure": "a calculated one from the Alexandria database"}, "ground_state": {"method": "r²SCAN", "program": "dft", "energy_above_hull_meV_per_atom": 69, "magnetic_order": "none"}, "notes_on_the_results": {"notes": ["By Löwdin's projections, N's p orbital along the axis of Vzz holds 1.37 electrons, and the two across it 1.38 each on average. These counts move charge from anions to cations, so they compare only between sites with like neighbours, and to about 0.03 electron. In our tests an imbalance of under 0.2 electron followed the gradient poorly.", "At Ba1, Ba2, O, F1 and F2, a coarser mesh of k-points may change the gradient by up to a quarter, or by 0.04 × 10²¹ V/m² where it is small."]}, "run_times": {"this_property": ["r²SCAN single point with electric field gradients, 2 runs (8 atoms): 13 s (1,008 k-points) and 26 s (2,304 k-points) on 16 vCPUs (AMD EPYC).", "r²SCAN single point (8 atoms, 490 k-points): 20 s on 16 vCPUs (Intel Xeon).", "Together these used 16 vCPU-minutes."]}}